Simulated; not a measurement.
{"property": "capture of carriers at a defect's level", "host": "β-Ga₂O₃", "formula": "Ga2O3", "space_group": "C2/m", "defect": "Mg on a site of Ga next to a vacancy of Ga", "symbol": "Mg_Ga–v_Ga", "level": "(+1/0)", "lies_on": "site 1 of Ga's 2 kinds (4 O at a mean 1.84 Å in the crystal) and site 2 of Ga's 2 kinds (6 O at a mean 2.00 Å in the crystal)", "method": "Every value is calculated by DFT, and not measured, in our plane-wave PAW DFT code. Each is under its method's name: the screened hybrid HSE06; DD-r²SCAN, which is r²SCAN with a share of 1/ε∞ = 0.265 of unscreened exact exchange; the middle-range hybrid HISS; or plain r²SCAN, whose gap is too narrow. The cell has 170 sites, on r²SCAN's lattice, with one mean-value k-point and smooth cutoffs centred on 510 eV (HSE06 and HISS) and 540 eV (DD-r²SCAN and r²SCAN). Each charge's start came from a search of many sites, shapes and spins in r²SCAN and HSE06, on an earlier build, or from further HSE06 relaxations that bettered it. HSE06 relaxed those starts. To find two states that a downhill path joins, one charge's structure is then given the other charge and relaxed. Each method relaxed both states at those spins, and followed each along the line through the minima, with closed shells kept unpolarised. Lower electronic states were searched for at both minima's structures, and not at the other points. The points take a looser SCF tolerance than the default, which moved a test's energy by under 0.2 meV. Where the carrier leaves its orbital on the defect, the difference of the two curves is extended as a straight line. Levels have Kumagai and Oba's correction (Phys. Rev. B 89, 195205), and count from that method's own band edges. The ions beyond the cell are added, as a second vibration that a point charge displaces, to the relaxation energies, Huang–Rhys factors, light, barriers and cross-sections. Cross-sections follow Alkauskas, Yan and Van de Walle (Phys. Rev. B 90, 075202), on each method's anharmonic curves. All take HSE06's electron–phonon coupling with the bands within 26 meV of the edge, uncorrected for the cell's charge, and a point charge's Sommerfeld factor at HSE06's harmonic mean mass. That analysis is by our own code. There is no spin–orbit coupling, dispersion term, vibrational entropy or narrowing of the gap by vibrations.", "lab_check": {"result": "This kind missed most of the marks that were set before it was compared with measurements. Only its levels passed. The figures are HSE06's, mostly for Si, Ge and GaN, and no gate oxide or silicon nitride was checked.", "levels": "Passed in HSE06 and DD-r²SCAN, and missed in the other two. 55 of 57 were found, and missed by 0.13 eV on average (10% of the gap), and by up to 0.67. DD-r²SCAN's missed by 0.13, HISS's by 0.18 and r²SCAN's by 0.28. Differences within a host missed by 0.14 eV, which is 90% of their mean size, though those over 0.2 eV had the right sign in 93% of pairs. The only three in oxides (Ga₂O₃ and ZnO) were all about 0.4 eV too shallow (34 to 71% of their depth). HSE06's gaps of GaN and AlN are 8% too narrow, and the other hybrids' 5 to 16% too wide. Oxides' gaps may be further off.", "relaxation_energies": "Missed. 20 were too large by 0.17 eV on average (53% of the measured mean), as an offset and not a factor, and the other hybrids' were larger still. In GaN about 0.07 eV of that comes from how the measured ones are defined. Changes within a host were good to 28%, and those over 0.1 eV had the right sign in 96% of pairs. Ten phonon energies were 37% too low, largely as they leave out the ions beyond the cell.", "light": "Missed. All 16 energies were too low, by 0.45 eV on average (17%; DD-r²SCAN's missed by 12% and HISS's by 11%) and by up to 1.3 in ZnO, though changes over 0.2 eV within a host all had the right sign. Ten widths in GaN were within 11% on average, but their order was unreliable.", "cross_sections": "Missed badly. 30 of 44 got a value. The 16 that release under three times their relaxation energy were off by a median factor of 10, and by up to 10⁵. The other 14 were off by a median factor of about 6,000, and by up to 10¹⁰ or more, nearly all too low, as were all 7 at attractive centres.", "barriers": "Missed. The cross-sections' own had a value for only 11, which missed by 0.02 eV on average, or as much as their size. Of the 16 classical barriers on the curves, 8 were under 0.1 eV, and the rest were 0.12 to 2.3 eV. So a high barrier or a small cross-section here doesn't show that the real capture is slow."}, "known_error": "A random sample, of 69 levels of 25 defects, was repeated in HSE06 in a cell about twice as large, at one k-point. In gaps over 2 eV the levels moved by 0.3% of the gap on average, the relaxation energies by 1.5% of their mean and the barriers by 5% of theirs. In narrower gaps those were 1.3%, 7% and 27%, the last mostly in a few cases. Cross-sections typically moved under twofold, but at worst by over 10⁵ (in Ge). By the later, fuller set of those repeats, about one in nine distances between the minima, and one in seven Huang–Rhys factors, moved by 10% or more. Searching 26 crossings in all coordinates changed their barriers by about 20% of their mean, and lowered 5 by over 0.1 eV. In a small cell, VASP's HSE06 repeated 172 sums of the two relaxation energies to 0.3% of their mean in the wider gaps, and to 0.5% in the narrower. In one more it ended in another electronic state, and was 55% higher. A barrier that rests on an extended curve is rough. Searching 61 defects again, with three times the random moves, found a lower state at 7 of their 183 stable charges (4%).", "definitions": "Q is the mass-weighted distance along the straight line from the higher charge's minimum (x = 0) to the lower's (x = 1). A charge's relaxation energy is its energy at the other's structure above its own minimum. Its phonon energy is from the cell's curvature along Q about that minimum, and its Huang–Rhys factor counts the phonons in its relaxation. A barrier on the curves is the least classical energy at which the two states meet, with the carrier at its band's edge. Tunnelling or a crossing off the line can make a real activation energy far lower, and a repulsive centre's field adds to it. Marcus's is (released − λ)²/4λ, for the mean relaxation energy λ, where the two are within twofold. A capture is inverted if it releases more than the final charge's relaxation energy. Light's energies are vertical ones, between the level and that band's edge. They're given where they lie in the gap and both charges keep the carrier on the defect, and don't show that it glows. A width is at half height, for a Gaussian. It takes one vibration along the line for all those in the cell, and so is narrower than they would give wherever soft and stiff ones both take part. A cross-section is for direct capture by many phonons alone, into one final structure, and is the coefficient over √(3kT/m), with the density-of-states mass. It leaves out capture through excited or hydrogen-like states, other vibrations, Auger capture and light, so a real one can be far larger. The carrier is taken to be in its band, though many oxides trap holes by themselves. A host's atom between the sites, with an empty site beside it, has sometimes just swung aside by about 1 Å, with its bonds whole. A small v is a vacancy.", "notes_with_values_in_HSE06_unless_they_name_another_method": ["In this host HSE06 traps a hole with no defect, about 0.24 eV from its band's edge. So a defect binds one only by as much as its level is deeper than that.", "Some of these results are doubtful; see the notes after them."], "band_gap_eV": {"HSE06": 4.21, "DD-r²SCAN": 5.54, "HISS": 5.39, "r²SCAN": 3.02}, "level_above_valence_band_eV": {"HSE06": 1.1, "DD-r²SCAN": 1.9, "HISS": 1.74, "r²SCAN": 0.27}, "distance_between_the_minima_u½Å": {"HSE06": 2.38, "DD-r²SCAN": 2.46, "HISS": 2.53, "r²SCAN": 2.3}, "longest_move_of_an_atom_Å": {"HSE06": 0.13, "DD-r²SCAN": 0.14, "HISS": 0.14, "r²SCAN": 0.15}, "part_of_each_relaxation_energy_from_ions_beyond_the_cell_eV": 0.3, "states": [{"charge": 1, "net_spin_μB": 1, "structure_in_HSE06": "One O lies 0.90 Å from a 4-fold site of Ga, with 1 O at 1.20 Å. One Ga lies between the sites, with 5 O at 1.82 to 2.06 Å. One Mg lies on a 6-fold site of Ga, with 6 O at 1.97 to 2.29 Å. A 4-fold site of Ga is empty, 3.88 Å from the O, 1.47 Å from the Ga and 3.42 Å from the Mg. A 4-fold site of O is empty, 5.69 Å from the O, 3.34 Å from the Ga and 4.55 Å from the Mg. The two empty sites are 1.87 Å apart.", "relaxation_is_a_rough_one_from_an_extended_curve_in": "r²SCAN", "relaxation_energy_eV": {"HSE06": 1.07, "DD-r²SCAN": 1.29, "HISS": 1.37, "r²SCAN": 0.75}, "phonon_energy_meV": {"HSE06": 35, "DD-r²SCAN": 37, "HISS": 37, "r²SCAN": 28}, "Huang_Rhys_factor": {"HSE06": 26.0, "DD-r²SCAN": 31.0, "HISS": 33.0, "r²SCAN": 20.0}}, {"charge": 0, "net_spin_μB": 2, "structure_in_HSE06": "One O lies 0.94 Å from a 4-fold site of Ga, with 1 O at 1.21 Å. One Ga lies between the sites, with 5 O at 1.83 to 2.05 Å. One Mg lies on a 6-fold site of Ga, with 6 O at 1.97 to 2.26 Å. A 4-fold site of Ga is empty, 3.84 Å from the O, 1.51 Å from the Ga and 3.43 Å from the Mg. A 4-fold site of O is empty, 5.64 Å from the O, 3.37 Å from the Ga and 4.56 Å from the Mg. The two empty sites are 1.87 Å apart.", "relaxation_energy_eV": {"HSE06": 1.14, "DD-r²SCAN": 1.32, "HISS": 1.39, "r²SCAN": 0.88}, "phonon_energy_meV": {"HSE06": 37, "DD-r²SCAN": 40, "HISS": 40, "r²SCAN": 31}, "Huang_Rhys_factor": {"HSE06": 26.0, "DD-r²SCAN": 29.0, "HISS": 31.0, "r²SCAN": 22.0}}], "electron_capture": {"reaction": "Mg_Ga–v_Ga(+1) + e⁻ → Mg_Ga–v_Ga(0)", "centre": "attractive", "energy_released_eV": {"HSE06": 3.11, "DD-r²SCAN": 3.64, "HISS": 3.65, "r²SCAN": 2.75}, "barrier_rests_on_an_extended_curve_in": "HSE06, DD-r²SCAN and HISS", "barrier_on_the_curves_eV": {"HSE06": "0.8 to 1.0, by whether the extension is straight or follows the carrier's eigenvalue, whose 0.8 is usually the nearer"}, "Marcus's_barrier_eV": {"HSE06": 0.91, "DD-r²SCAN": 1.05, "HISS": 0.93, "r²SCAN": 1.15}, "emitted_light_eV": {"HSE06": 1.97, "DD-r²SCAN": 2.32, "HISS": 2.25, "r²SCAN": 1.87}, "its_width_at_0_K_eV": {"HSE06": 0.53, "DD-r²SCAN": 0.57, "HISS": 0.58, "r²SCAN": 0.48}, "absorbed_light_that_frees_the_carrier_eV": {"HSE06": 4.19, "DD-r²SCAN": 4.93, "HISS": 5.02}, "doubts_on_the_cross_section": "An attractive centre often captures much faster through its hydrogen-like states.", "direct_multiphonon_cross_section_at_300_K_cm²": {"DD-r²SCAN": 3.7e-24, "HISS": 2.7e-23, "r²SCAN": 1.5e-22}, "its_range_among_the_hybrids_in_decades": 0.9, "in_HSE06": {"coupling_eV_per_u½Å": 0.075, "coupling_taken_at": "Mg_Ga–v_Ga(+1)", "Sommerfeld_factor_at_300_K": 7.7}}, "hole_capture": {"reaction": "Mg_Ga–v_Ga(0) + h⁺ → Mg_Ga–v_Ga(+1)", "centre": "neutral", "energy_released_eV": {"HSE06": 1.1, "DD-r²SCAN": 1.9, "HISS": 1.74, "r²SCAN": 0.27}, "barrier_rests_on_an_extended_curve_in": "HSE06, DD-r²SCAN, HISS and r²SCAN", "barrier_on_the_curves_eV": {"HSE06": 0.0, "DD-r²SCAN": 0.08, "HISS": 0.03, "r²SCAN": 0.08}, "Marcus's_barrier_eV": {"HSE06": 0.0, "DD-r²SCAN": 0.07, "HISS": 0.02, "r²SCAN": 0.09}, "emitted_light_eV": {"DD-r²SCAN": 0.61, "HISS": 0.38}, "absorbed_light_that_frees_the_carrier_eV": {"HSE06": 2.24, "DD-r²SCAN": 3.22, "HISS": 3.14, "r²SCAN": 1.15}, "direct_multiphonon_cross_section_at_300_K_cm²": {"HSE06": 4.3e-15, "DD-r²SCAN": 6.2e-16, "HISS": 2.3e-15, "r²SCAN": 2.1e-16}, "its_range_among_the_hybrids_in_decades": 0.8, "in_HSE06": {"coupling_eV_per_u½Å": 0.013, "coupling_taken_at": "Mg_Ga–v_Ga(+1)", "Sommerfeld_factor_at_300_K": 1.0, "coefficient_at_300_K_cm³_per_s": 2.6e-08, "cross_section_cm²": {"150 K": 6.9e-15, "450 K": 3.1e-15}, "its_activation_energy_near_300_K_eV": -0.02}}, "agreement_between_methods": {"the_level_lies": {"in the gap's lower half": "HSE06, DD-r²SCAN, HISS and r²SCAN"}, "the_lower_barrier_on_the_curves_is": {"the hole's": "DD-r²SCAN, HISS and r²SCAN"}, "the_electron's_capture_is": {"inverted": "HSE06, DD-r²SCAN, HISS and r²SCAN"}, "the_hole's_capture_is": {"inverted": "HSE06, DD-r²SCAN and HISS", "not inverted": "r²SCAN"}, "range_of_λ_among_the_hybrids_as_percent_of_its_mean": 22}, "atoms_in_HSE06": {"orbital_that_takes_the_carrier": "By Löwdin's projections at x = 0.5 and one k-point, which can make like atoms differ, it has 74% on O12 (mostly p) and 6% on O16 (mostly p), and 9% on the half of the atoms that is furthest from the defect.", "bonds_and_near_distances_that_change_most_Å_from_+1_to_0": ["O12–Ga4 2.029 → 1.910", "O12–Ga3 2.018 → 1.900", "O12–Ga5 2.029 → 1.912", "O13–Ga4 2.051 → 2.117", "O17–Ga5 1.910 → 1.975", "O15–Ga3 1.887 → 1.948"], "columns": "atom | place at x = 0, in Å from the defect's middle | move to x = 1, in Å | moments at x = 0 and 1, in μB | Bader charges likewise", "nearest_atoms": ["O1 | -2.27 -0.30 1.59 | 0.02 0.00 -0.07 | 0.98 1.01 | 0.08 0.08", "Ga1 | 0.20 -0.32 0.94 | -0.02 0.01 0.02 | 0.00 0.00 | 1.99 1.99", "Mg1 | -1.67 1.31 -0.96 | -0.01 0.00 0.00 | 0.01 0.01 | 1.75 1.75", "O2 | -2.53 -0.31 0.42 | -0.03 0.00 -0.07 | 0.73 0.71 | -0.23 -0.27", "O3 | 0.18 1.02 -0.34 | -0.01 0.00 0.01 | 0.00 0.00 | -1.39 -1.39", "O4 | 0.08 -1.74 -0.34 | -0.01 0.01 0.00 | 0.00 0.00 | -1.32 -1.32", "O5 | 1.82 -0.34 1.77 | 0.00 0.00 0.00 | 0.00 0.00 | -1.33 -1.34", "O6 | -1.55 2.80 -2.24 | 0.00 0.00 0.00 | 0.00 0.00 | -1.40 -1.41", "O7 | -2.10 2.70 0.42 | 0.01 0.01 -0.01 | 0.00 0.00 | -1.40 -1.41", "O8 | -0.43 -1.73 2.29 | 0.02 -0.01 0.00 | 0.04 0.04 | -1.30 -1.30", "O9 | -3.65 1.16 -1.51 | -0.01 0.01 -0.01 | 0.01 0.01 | -1.39 -1.39", "O10 | -0.41 1.09 2.32 | 0.01 0.02 0.00 | 0.05 0.04 | -1.30 -1.31", "O11 | -1.57 -0.43 -2.17 | 0.00 0.00 -0.01 | 0.01 0.01 | -1.38 -1.38", "Ga2 | 4.63 -0.34 -0.69 | 0.00 -0.01 0.00 | 0.00 0.00 | 2.01 2.01", "O12 | -3.11 -0.36 3.66 | 0.01 0.00 0.00 | -0.77 0.06 | -0.78 -1.28", "Ga3 | -4.93 -0.36 2.79 | 0.12 0.00 0.04 | 0.00 0.00 | 2.05 2.04", "O13 | -2.90 2.64 3.46 | 0.00 0.02 -0.01 | 0.00 0.00 | -1.34 -1.35", "Ga4 | -3.10 1.22 4.93 | -0.02 -0.11 -0.06 | -0.01 0.00 | 2.05 2.04", "Ga5 | -3.10 -1.95 4.93 | -0.03 0.11 -0.06 | -0.01 0.00 | 2.05 2.04", "O14 | -5.01 -1.88 4.24 | -0.04 -0.07 0.00 | -0.04 0.00 | -1.32 -1.35", "O15 | -6.79 -0.36 2.50 | 0.07 0.00 0.01 | 0.00 0.00 | -1.34 -1.34", "O16 | -3.48 -0.37 6.06 | -0.06 -0.01 0.08 | -0.05 0.01 | -1.32 -1.35", "O17 | -3.45 -3.44 6.07 | 0.01 0.04 -0.02 | 0.00 0.00 | -1.34 -1.34"]}, "curves_in_HSE06": {"columns": "x | Q in u½Å | the cell's energy in eV above its own minimum, of Mg_Ga–v_Ga(+1) | of Mg_Ga–v_Ga(0). Brackets mark a point that the curve leaves out, as one charge's electrons are changing their state there or before it, and a dash one that wasn't obtained.", "points": ["-1.84 | -4.36 | 2.590 | (5.539)", "-1.33 | -3.17 | 1.393 | (3.933)", "-0.86 | -2.05 | 0.595 | (2.642)", "-0.41 | -0.98 | 0.138 | 1.604", "0.00 | 0.00 | 0.000 | 0.844", "0.25 | 0.59 | 0.051 | 0.490", "0.50 | 1.19 | 0.203 | 0.224", "0.75 | 1.78 | 0.454 | 0.058", "1.00 | 2.38 | (0.776) | 0.000", "1.39 | 3.31 | (1.036) | 0.152", "1.77 | 4.21 | – | 0.615", "2.15 | 5.11 | – | 1.415", "2.53 | 6.02 | – | 2.617"]}, "host_crystal": {"primitive_cell_Å": ["0.0000 3.0398 0.0000", "-1.3888 0.0000 5.6410", "6.1283 -1.5199 0.0022"], "supercell_matrix": [[-2, -2, -1], [-4, 1, 0], [1, -1, -2]], "nearest_image_Å": 12.6, "means_over_directions_in_r²SCAN": {"optical_permittivity": 3.78, "static_permittivity": 11.0, "mean_longitudinal_optical_phonon_meV": 80}, "masses_of_one_band_and_valley_in_HSE06": {"electron": {"density_of_states": 0.27, "harmonic_mean": 0.27}, "hole": {"density_of_states": 3.7, "harmonic_mean": 3.6}}}, "notes_on_the_results": {"notes_with_values_in_HSE06_unless_they_name_another_method": ["This Mg_Ga–v_Ga(+1) lies 0.50 eV above the lowest that was found at that charge, which lies on site 1 of Ga's 2 kinds (4 O at a mean 1.84 Å in the crystal) and site 1 of Ga's 2 kinds (4 O at a mean 1.84 Å in the crystal). The level between the two charges' lowest states, which needs a change of site, is at 1.33 eV from the valence band's edge.", "The search for starts, in HSE06 or r²SCAN, met a state well under its own lowest Mg_Ga–v_Ga(+1), at this charge or another, in which the host had rearranged further or another defect had formed. That state wasn't taken as a start.", "Mg_Ga–v_Ga(+1) has opposed moments, and may be a broken-symmetry stand-in for its true spin state.", "This Mg_Ga–v_Ga(0) lies 0.27 eV above the lowest that was found at that charge, which is no longer the defect as it's named. The level between the two charges' lowest states, which needs a change of site, is at 1.33 eV from the valence band's edge.", "Mg_Ga–v_Ga(0) is never the lowest charge among the forms that keep its name (a negative U), by at least 0.13 eV: +1 and -2 are equal at 1.47 eV from the valence band's edge, though their lowest states and its own aren't all on one kind of site.", "The search for starts, in HSE06 or r²SCAN, met a state well under its own lowest Mg_Ga–v_Ga(0), at this charge or another, in which the host had rearranged further or another defect had formed. That state wasn't taken as a start.", "In the search for starts this pair at 0 lay above its separated parts at every Fermi level, so there it isn't bound, and would last only while they can't move.", "In HSE06, DD-r²SCAN and HISS Mg_Ga–v_Ga(0) changes its electronic state on the way to the conduction band, probably as its remaining hole hops to the carrier's atom. Its curve is extended from before that change.", "In HSE06 the carrier changes its orbital on the defect between the minima. The curves keep to one orbital, so barriers beyond that change are less sure.", "In r²SCAN the curves leave out one or more points at or between the minima, from where the energy or slope breaks from their trend, so barriers beyond that are less sure."]}, "run_times": ["HSE06 relaxation and search for lower electronic states in our DFT code, 4 runs (169 atoms): 27 to 56 s each on one H100.", "HSE06 in our DFT code: both charges' relaxations, the points of both curves, and the searches for lower electronic states (169 atoms): 282 s on one H100.", "HSE06 relaxation of the perfect supercell, and band edges in the primitive cell, in our DFT code (170 atoms): 19 s on one H200.", "HSE06 electron–phonon couplings with the band edges in our DFT code (169 atoms): 122 s on one H100.", "DD-r²SCAN in our DFT code: both charges' relaxations, the points of both curves, and the searches for lower electronic states (169 atoms): 334 s on one H100.", "DD-r²SCAN relaxation of the perfect supercell, and band edges in the primitive cell, in our DFT code (170 atoms): 17 s on one H200.", "HISS in our DFT code: both charges' relaxations, the points of both curves, and the searches for lower electronic states (169 atoms): 396 s on one H100.", "HISS relaxation of the perfect supercell, and band edges in the primitive cell, in our DFT code (170 atoms): 51 s on one H200.", "r²SCAN in our DFT code: both charges' relaxations, the points of both curves, and the searches for lower electronic states (169 atoms): 1,269 s on 32 vCPUs (Intel Xeon 6975P-C).", "r²SCAN relaxation of the perfect supercell, and band edges in the primitive cell, in our DFT code (170 atoms): 20 s on 32 vCPUs (AMD EPYC)."]}